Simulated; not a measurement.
{"formula": "LaScPd2Sn2", "space_group": "P-3m1", "property": "Mössbauer parameters", "of": {"nucleus": "119Sn"}, "method": {"name": "r²SCAN", "program": "dft", "known_error": "In our tests its isomer shifts missed 27 measured ones by 0.12 mm/s on average, and its splittings were typically a quarter off, and too large for tin(II)."}, "notes": ["The parameters are for atoms at rest. Velocities are for the γ ray of 23.87 keV. The splitting has the sign of eQVzz, for the excited level's tabulated quadrupole moment Q of −132 mb (Stone, IAEA, INDC(NDS)-0833, 2021).", "The isomer shift is against CaSnO₃ or SnO₂, from the density at the nucleus by a straight line that is fitted to the measured shifts of 27 sites. How well it ranks similar crystals hasn't been tested.", "Spin–orbit coupling is left out, which can move the gradients at and beside Sn. In our tests it moved some heavy elements' by next to nothing, and Bi's in Bi₂Se₃ by over half."], "values": {"sites": {"Sn": {"isomer_shift_mm_per_s": 1.71, "quadrupole_splitting_mm_per_s": -0.93, "Vzz_1e21_V_per_m2": 11.2, "asymmetry": 0, "Vzz_axis": "along c (towards a neighbouring Pd)"}}}, "structure": {"cell": {"a": 4.616, "c": 7.366}, "sites": [["La", "1a", 0, 0, 0], ["Sc", "1b", 0, 0, 0.5], ["Pd", "2d", "1/3", "2/3", 0.3253], ["Sn", "2d", "1/3", "2/3", 0.7174]], "relaxed_in": "r²SCAN", "starting_structure": "a guess, made by putting other elements into a known structure and scaling its cell"}, "ground_state": {"method": "r²SCAN", "program": "dft", "energy_above_hull_meV_per_atom": 0, "magnetic_order": "none"}, "notes_on_the_results": {"notes": ["By Löwdin's projections, Sn's valence shell holds 1.38 s and 3.20 p electrons, of which the p orbital along the axis of Vzz holds 1.01 electrons, and the two across it 1.09 each on average. These counts move charge from anions to cations, so they compare only between sites with like neighbours, and to about 0.03 electron. In our tests an imbalance of under 0.2 electron followed the gradient poorly. In a few test crystals an s electron was worth about +3.6 mm/s of shift, and a p electron −0.4."]}, "run_times": {"this_property": ["r²SCAN single point with electric field gradients (6 atoms, 3,564 k-points): 13 s on 16 vCPUs (AMD EPYC).", "r²SCAN single point with electric field gradients (6 atoms, 1,728 k-points): 27 s on 4 vCPUs (AMD EPYC).", "r²SCAN single point (6 atoms, 847 k-points): 22 s on 4 vCPUs (AMD EPYC).", "Together these used 6.7 vCPU-minutes."]}}